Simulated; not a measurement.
{"formula": "RbLiRuCl6", "space_group": "P312", "property": "Mössbauer parameters", "of": {"nucleus": "99Ru"}, "method": {"name": "r²SCAN+rVV10", "program": "dft", "known_error": "In our tests its isomer shifts missed 11 measured ones by 0.06 mm/s on average, of a range of 1.9."}, "notes": ["The parameters are for atoms at rest. Velocities are for the γ ray of 89.4 keV. The coupling is eQVzz, for the excited level's tabulated quadrupole moment Q of +231 mb (Stone, IAEA, INDC(NDS)-0833, 2021).", "The hyperfine field rests on the calculated magnetic order, leaves out its orbital and dipolar parts, which can be as large, and isn't given as a value. In our tests on two oxides, with parallel spins, it was 0.9 and 2.9 times the measured one.", "The isomer shift is against Ru metal, from the density at the nucleus by a straight line that is fitted to the measured shifts of 11 sites. Four of those are complex ions, which we calculated in salts of our own choice. We haven't compared this nucleus's calculated couplings with measured ones.", "The gradients are those of the magnetic state, whose order, uneven filling of the orbitals or slight distortion can give a site a gradient or an asymmetry that the structure's symmetry forbids.", "The gradient at Ru depends on how its open d shell is filled, which spin–orbit coupling, left out here, can change. In our tests on four salts of Fe with nearly degenerate d orbitals, the splittings were mostly 1.6 to 3 times too large.", "The remaining notes are on the crystal's structure and ground state.", "Without a U, the gap in r²SCAN+rVV10 of a compound with moments on an open d shell can be several times too narrow.", "r²SCAN+rVV10 can choose the wrong magnetic order, or give one to a crystal that really has none."], "caution": "The crystal's structure or ground state is in some doubt; see the notes after the results.", "structure": {"cell": {"a": 6.294, "c": 7.239}, "sites": [["Rb", "1a", 0, 0, 0], ["Li", "1d", "1/3", "2/3", 0.5], ["Ru", "1f", "2/3", "1/3", 0.5], ["Cl", "6l", 0.3763, 0.0202, 0.6871]], "relaxed_in": "r²SCAN+rVV10", "starting_structure": "a calculated one from the Alexandria database"}, "values": {"sites": {"Ru": {"isomer_shift_mm_per_s": -0.39, "quadrupole_coupling_mm_per_s": -1.66, "Vzz_1e21_V_per_m2": -21.4, "asymmetry": 0, "Vzz_axis": "along c", "contact_hyperfine_field_T": null}}}, "ground_state": {"method": "r²SCAN+rVV10", "program": "dft", "energy_above_hull_meV_per_atom": 63, "magnetic_order": "ferromagnetic", "kind_of_order_is_decided_in_this_method": false}, "notes_on_the_results": {"notes": ["At Ru the calculation gives a contact hyperfine field of −32.2 T, counted as positive along the crystal's net spin moment.", "By Löwdin's projections, Ru's d orbitals hold 6.52 electrons, and dxy + dx²−y² − (dxz + dyz)/2 − dz² is −0.57, with z along the axis of Vzz. These counts move charge from anions to cations, so they compare only between sites with like neighbours, and to about 0.03 electron. A positive imbalance makes Vzz more positive, but uneven p orbitals, which aren't counted, often outweigh it.", "The remaining notes are on the crystal's structure and ground state.", "The magnetic order is undecided, since the lowest states are too close to rank with confidence.", "The ground state leaves out spin–orbit coupling, which is strong on Ru, and can change or remove the moments, and with them the order and any gap."]}, "run_times": {"this_property": ["r²SCAN+rVV10 single point with electric field gradients (9 atoms, 192 k-points, spin-polarised): 83 s on 4 vCPUs (Intel Xeon).", "r²SCAN+rVV10 single point (9 atoms, 192 k-points, spin-polarised): 91 s on 4 vCPUs (Intel Xeon).", "Together these used 12 vCPU-minutes."]}}